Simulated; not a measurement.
{"formula": "CsTmZnTe3", "space_group": "Cmcm", "property": "surface energy and band edges", "of": {"face": "(0 1 1)", "termination": "Zn, with Te at 0.93 Å beneath it as cut"}, "method": {"name": "r²SCAN+rVV10 on a slab, with HSE06 for the band edges that are marked so", "program": "our DFT code", "known_error": "In our tests on ten faces, ionisation energies were on average 0.4 eV off in HSE06 and 0.8 in r²SCAN, and up to 1.1 and 1.7 too low (MgO), and seven faces' affinities 0.3 and 0.4 eV off on average, and up to 0.9 and 1.2; the surface energy is untested."}, "notes": ["The cut isn't flat, but goes round some atoms.", "The cut breaks 6.8 Cs–Te (3.84 to 4.07 Å), 2.3 Tm–Te (3.04 Å) and 2.3 Zn–Te (2.63 Å) bonds per nm², for the two new faces together.", "The band edges leave out the 4f levels of Tm, which may really lie in the gap and set the ionisation energy or the affinity.", "The slab is bare and stoichiometric. A learned potential (PET-OMat) chose its cut and starting positions, from which r²SCAN+rVV10 relaxed it, with its middle held. A reconstruction may have been missed.", "The remaining notes are on the crystal's structure and ground state.", "Tm is calculated as trivalent, with its 4f electrons held in the core, so their moment and levels are left out. Its PAW file is pslibrary's, regenerated with an added f projector that was set by agreement with VASP.", "Tm's empty 4f level may really lie below the conduction band, and narrow the gap.", "The gap in r²SCAN+rVV10 is typically 20 to 30% too narrow, by our tests.", "With spin–orbit coupling a gap in r²SCAN+rVV10 is usually too narrow, so it needn't be nearer the real one than the gap without.", "The ground state's values with spin–orbit coupling are our DFT code's without it, plus the changes that VASP finds in r²SCAN, since our DFT code can't add it with our PAW files that hold 4f electrons in the core."], "caution": "The crystal's structure or ground state is in some doubt; see the notes after the results.", "structure": {"cell": {"a": 4.346, "b": 16.742, "c": 11.509}, "sites": [["Cs", "4c", 0, 0.2549, 0.25], ["Tm", "4a", 0, 0, 0], ["Zn", "4c", 0, 0.5401, 0.25], ["Te", "4c", 0, 0.9419, 0.25], ["Te", "8f", 0, 0.3784, 0.5547]], "relaxed_in": "r²SCAN+rVV10", "starting_structure": "a measured one from the Crystallography Open Database", "slab": {"atoms": 60, "thickness_A": 23.7, "surface_cell": {"a": 4.35, "b": 20.32, "gamma": 90.0}}}, "values": {"surface_energy_J_per_m2": 0.41, "ionisation_energy_eV": 4.9, "electron_affinity_eV": 3.18, "ionisation_energy_hse06_eV": 5.08, "electron_affinity_hse06_eV": 2.99, "gap_at_face_eV": 1.72, "tensile_surface_stress_averaged_over_directions_N_per_m": 0.2, "outer_atoms_move_out_from_slab_middle_A": {"Zn": -0.47}}, "ground_state": {"method": "r²SCAN+rVV10", "program": "our DFT code", "energy_above_hull_meV_per_atom": 0, "magnetic_order_without_4f_moments": "none"}, "notes_on_the_results": {"notes": ["The values leave out spin–orbit coupling, which takes the crystal's gap from 1.72 to 1.48 eV, and can move both band edges.", "The remaining notes are on the crystal's structure and ground state.", "The ground state's band edges weren't searched for again with spin–orbit coupling, so its gap with that may be too wide."]}, "run_times": {"this_property": ["The learned potential PET-OMat, first guess at the structure, which DFT may not use (12 atoms): 14 s on 4 vCPUs (AMD EPYC).", "The learned potential PET-OMat, screening and relaxations of candidate slabs, 3 runs (at most 128 atoms): from 34 s (1 face) to 4.8 min (15 faces) on 16 vCPUs, summing to 6.6 min.", "Our DFT code, r²SCAN+rVV10 relaxation in a fixed cell (48 atoms, 4 k-points, cell with vacuum, 6 steps): 45 s on 16 vCPUs (AMD EPYC).", "Our DFT code, r²SCAN+rVV10 relaxation in a fixed cell (24 atoms, 8 k-points, cell with vacuum, 5 steps): 69 s on 4 vCPUs (AMD EPYC 9R45).", "Our DFT code, r²SCAN+rVV10 relaxation in a fixed cell (36 atoms, 4 k-points, cell with vacuum, 5 steps): 5 s on one H100 GPU.", "Our DFT code, r²SCAN+rVV10 single point, 3 runs: from 7 s (24 atoms, 18 k-points) to 41 s (48 atoms, 6 k-points, cell with vacuum) on 16 vCPUs, summing to 64 s.", "Our DFT code, r²SCAN+rVV10 single point, 3 runs: from 9 s (12 atoms, 30 k-points) to 55 s (24 atoms, 10 k-points, cell with vacuum) on 4 vCPUs, summing to 75 s.", "Our DFT code, r²SCAN+rVV10 relaxation in a fixed cell, 5 runs (cell with vacuum): from 28 s (36 atoms, 8 k-points, 2 steps) to 73 s (72 atoms, 4 k-points, 5 steps) on 16 vCPUs (AMD EPYC), summing to 3.9 min.", "Our DFT code, r²SCAN+rVV10 single point, 8 runs: from 13 s (24 atoms, 30 k-points) to 48 s (72 atoms, 6 k-points, cell with vacuum) on 16 vCPUs (AMD EPYC), summing to 4.1 min.", "Our DFT code, r²SCAN+rVV10 single point, 2 runs (24 atoms, cell with vacuum): 30 s (3 k-points) and 32 s (6 k-points) on 4 vCPUs (AMD EPYC).", "Our DFT code, r²SCAN+rVV10 single point with band energies, 4 runs (cell with vacuum): from 61 s (36 atoms, 10 k-points, bands at 21 k-points) to 2.5 min (48 atoms, 10 k-points, bands at 21 k-points) on 16 vCPUs (AMD EPYC), summing to 7.9 min.", "Our DFT code, r²SCAN+rVV10 single point with band energies, 2 runs (12 atoms, bands at 1 k-point): 13 s (20 k-points) and 14 s (24 k-points) on 4 vCPUs (AMD EPYC).", "Our DFT code, HSE06 single point with band energies (12 atoms, 24 k-points, bands at 1 k-point): 3.0 min on 16 vCPUs (AMD EPYC).", "Our DFT code, HSE06 single point (48 atoms, 4 k-points, cell with vacuum): 53 min on 32 vCPUs (AMD EPYC).", "Our DFT code, HSE06 single point, 3 runs (cell with vacuum): from 5.9 min (24 atoms, 3 k-points) to 59 min (36 atoms, 3 k-points) on 16 vCPUs (AMD EPYC), summing to 74 min.", "Together these used 55 vCPU-hours and 5 s of an H100.", "These runs were for 4 cuts of its faces together."]}}